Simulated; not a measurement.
{"defect": "a vacancy of N", "passivant": "2 H", "place": "1.0 Å into the Al₀.₂₅Ga₀.₇₅N from interface 1, the Ga face, (0001), of GaN under Al₀.₂₅Ga₀.₇₅N", "stack": "Al₀.₂₅Ga₀.₇₅N on GaN(0001)", "series": ["the passivants of one N vacancy (at N161, a vacancy of N) in a stack of Al₀.₂₅Ga₀.₇₅N on GaN(0001), by the passivant"], "model": "The clean cell has 320 atoms and is 12.7 × 11.0 Å in the plane. It repeats 13 Å of GaN and 13 Å of Al₀.₂₅Ga₀.₇₅N, with no vacuum. The cell is a coherent (0001) superlattice of 13 Å of GaN and 13 Å of Al₀.₂₅Ga₀.₇₅N, with GaN's r²SCAN lattice constant in the plane (a = 3.184 Å). The Al₀.₂₅Ga₀.₇₅N is stretched by 0.7%. An alloy is ordered, so that each site's four neighbours have their sublattice's mean composition, and its band edges differ somewhat from a random one's. The stack has no carriers to screen its interfaces' polarisation charges, so each layer has a field, and there is no electron gas. It was built from the ideal lattices, and r²SCAN relaxed its atoms and its period.", "method": "Plane-wave PAW DFT in our DFT code, with waves that fade out about a cutoff of 510 eV and end at 561, the one k-point (¼, ¼, ¼) and 0.01 eV of Gaussian smearing. The meta-GGA r²SCAN and the screened hybrid HSE06 each relaxed all the atoms, at a fixed lattice. The learned potential PET-MAD, which knows no charge, relaxed 86 starts of the bare defect and 64 with the passivant, and proposed their forms. Rough neutral single points, and then the relaxed states' orbitals, suggested which charges could be stable with the Fermi level between about -0.2 and 3.5 eV on HSE06's scale below. No charge past ±4 was tried, nor past ±2 in a cell that differs from the clean one only by an O atom or an added H. This case is an exception, as its search went on to +5. r²SCAN relaxed the likeliest forms, and any that were built by rule, with the charge +3, +2, +1, 0, −1, −2, −3 or −4 when bare and +5, +3, +2, +1, 0, −1 or −2 with the passivant. In each charge that the bare defect or the passivated one held, it also relaxed any new form among the lowest two that another learned potential found from those forms and 32 or more distortions. For the bare and the passivated defect that search had two rounds, whose starts and forms are counted together, repeats included. The second had more and other distortions, and handed up to twice as many forms to r²SCAN. HSE06 relaxed the lowest of them, and further starts. Each charge's lowest state was then solved again with a free spin and a search for lower electronic states. A charge counts only if it stays at the defect, and its periodic images are removed by this study's own solution of Komsa and Pasquarello's model for layered dielectrics. The single points are only of the charges that HSE06 holds. So small a cell can't show a shallow level. A layer's band edges are calculated apart, in the same functional on a k-mesh, and lined up by the potential at its inner atoms. They are the bulk material's, and lack a thin layer's confinement, though a monolayer's are those of the lone sheet. A crystal's have r²SCAN's shift from spin–orbit coupling, which nothing else has, and a glass's lie in the tails of its bands. No energy has vibrations or temperature.", "known_errors": "Against 10 measured activation energies of H₂'s reaction with dangling bonds and of the H's loss, with zero-point terms, HSE06 was 0.35 eV off on average (16% of their size). That missed our marks, but beat predicting no change between like cases. The others' mean misses were: HISS 0.36 eV (17%), r²SCAN 0.39 eV (18%). At the Si and Ge of a channel, its barriers counted from H₂ in the gas were on average 0.33 eV too low (21%), and its energies to free an H atom 0.48 eV too high (18%). Some of the measured barriers count from H₂ dissolved in the oxide, which could move that first error by 0.1 eV (6%) either way. Those are all in Si, SiGe, SiC or SiO₂, and no other material's, passivant's or step's energy was checked. r²SCAN's anharmonic X–H stretches were on average 2.6% from 12 measured ones, some of them on free surfaces. That failed our check, as it did no better between like cases than predicting no change. Against 10 measured levels of dangling bonds at Si and SiC under SiO₂, HSE06 was 0.58 eV off on average (28% of the gap). That failed our check, as it did no better between like cases than predicting no change. On Si its +1/0 levels were on average 0.31 eV too low (28%), and its 0/−1 levels 0.13 eV too high (12%). On SiC those of a C adatom over a second-layer C, which may not be the measured centre, were 2.01 eV too high (62%). Against 46 measured levels of main-group defects in bulk crystals, placed in the middle of such stacks' channels, HSE06 gave a value for 43, and was 0.13 eV off on average (7% of the gap). That missed our marks, but beat predicting no change between like cases. Against 24 measured levels of transition metals placed likewise, HSE06 was 0.18 eV off on average (13% of the gap). That passed our check. Against 7 measured valence offsets of heterojunctions, HSE06 was 0.12 eV off on average (23% of their size). That missed our marks, but beat predicting no change between like cases. HSE06's isotropic hyperfine couplings were a median of 22% from 9 measured ones. That missed our marks, but beat predicting no change between like cases. A 4×4 k-mesh moved r²SCAN's formation energies of seven defects by up to 0.03 eV (about 1%) in a stack on Si that is 12 Å wide, and a Si vacancy's by 0.18 eV (about 5%) in one of 11 Å. The search for forms had one round unless the method says two, and it can miss a lower one, above all in a glass. After one round, a harder search put some charge over 0.1 eV lower in r²SCAN in 18 of 70 random defects, by 0.55 eV on average (19% of those formation energies) and up to 1.3. After two, a third round did so in 8 of 50 others, by 0.47 eV on average (23% of those formation energies) and up to 1.0. A state with fewer than two unpaired electrons had our DFT code's light search for lower electronic states, and its standard one lowered none of 180 such states. In 139 defects, VASP's r²SCAN levels on the same structures differed by 0.02 eV on average (0.8% of the first layer's HSE06 gap). In 73 cases drawn at random, a wider search from another seed found a passivated form over 0.1 eV lower in r²SCAN for 21, by up to 3.44 eV (74% of its binding energy). In 69 cases, VASP's r²SCAN binding energy on the same structures differed by 0.03 eV on average (0.5%).", "notes": ["The lone interstitial: In HSE06's charge +1 it brings the new bonds N166–Ga214, Ga214–H321 and N230–H321. In HSE06's charge −1 it brings the new bonds Al210–H321, Ga214–H321 and Ga218–H321.", "With the passivant: At a level outside the gap of GaN, one of the two charges would in time give its carrier to those bands. It stays at the defect here, since this thin cell's gap is wider or its own atoms hold it."], "conventions": "Edges, levels and orbitals count from each functional's own valence edge of GaN, where that layer comes nearest to the bare defect, though a lone interstitial inside that layer counts from the edge at its own place. A built-in field makes that edge vary with depth, which moves any energy that changes the charge. A binding energy is what it takes to remove the passivant, and a reaction energy is negative where passivation gives energy off. An energy at an edge or at mid-gap has the Fermi level there in GaN, and each defect in its lowest held charge. Atoms keep their numbers in the clean stack, added ones follow those, and z runs across the layers. Each near atom is at its periodic image nearest the defect, so a bond may cross the cell's edge. An IAO charge is an atom's charge in our DFT code's intrinsic atomic orbitals.", "band_edges_eV": {"HSE06": {"GaN": {"valence": 0.0, "conduction": 3.21}, "Al₀.₂₅Ga₀.₇₅N": {"valence": -0.21, "conduction": 3.51}}, "HISS": {"GaN": {"valence": 0.0, "conduction": 4.06}, "Al₀.₂₅Ga₀.₇₅N": {"valence": -0.23, "conduction": 4.36}}, "TASK": {"GaN": {"valence": 0.0, "conduction": 3.11}, "Al₀.₂₅Ga₀.₇₅N": {"valence": -0.21, "conduction": 3.46}}, "r²SCAN": {"GaN": {"valence": 0.0, "conduction": 2.36}, "Al₀.₂₅Ga₀.₇₅N": {"valence": -0.2, "conduction": 2.69}}, "G₀W₀ from HSE06, in the bulk crystal, on HSE06's scale, with no like correction to the defect's levels": {"known_error": "G₀W₀'s edges aren't shown to be better than the hybrids'. It has no vertex terms or vibrations, its gap of Si is 1.41 eV, or 26% over the 1.12 measured at room temperature, and a start from r²SCAN made seven crystals' gaps 6 to 15% narrower.", "GaN": {"valence": -0.8, "conduction": 3.11}, "Al₀.₂₅Ga₀.₇₅N": {"valence": -1.04, "conduction": 3.44}}}, "binding_energy_eV": {"against 2 free H atoms": {"with both in charge +3": {"HSE06": 5.14, "HISS": 5.26, "r²SCAN": 5.22}, "with both in charge +2": {"HSE06": 3.36, "HISS": 3.45, "r²SCAN": 3.52}, "with both in charge +1": {"HSE06": 4.06, "HISS": 4.31, "r²SCAN": 4.32}, "with both in charge 0": {"HSE06": 3.8, "HISS": 4.03, "r²SCAN": 4.02}, "with both in charge −1": {"HSE06": 3.8, "HISS": 3.97, "r²SCAN": 4.03}, "at the valence edge": {"HSE06": 5.14, "HISS": 5.26, "r²SCAN": 5.07}, "at mid-gap": {"HSE06": 4.06, "HISS": 4.31, "r²SCAN": 4.32}, "at the conduction edge": {"HSE06": 3.98, "HISS": 3.97, "r²SCAN": 4.32}}, "against 2 separate atoms of interstitial H, as found at one place 5.0 Å into the Al₀.₂₅Ga₀.₇₅N": {"at mid-gap, where HSE06 gives that the charge +1": {"HSE06": 1.37, "r²SCAN": 1.86}, "at the conduction edge, where HSE06 gives that the charge −1": {"HSE06": 2.96, "r²SCAN": 3.65}}}, "reaction_energy_at_mid-gap_eV": {"exchanging atoms with H₂ molecules": {"HSE06": 0.47, "HISS": 0.21, "r²SCAN": 0.35}}, "effect on the gap of GaN": {"bare, it has a deep level in the gap; with the passivant, it has a deep level in the gap": ["HSE06", "HISS", "TASK"], "bare, it has the charge +1 across the gap, as a fixed charge or an ionised donor; with the passivant, it has a deep level in the gap": ["r²SCAN"]}, "lowest_held_charges_as_the_Fermi_level_rises_through_that_gap": {"bare": {"HSE06": ["+3", "+1", "0", "−1"], "HISS": ["+3", "+1", "0", "−1"], "TASK": ["+1", "0", "−1"], "r²SCAN": ["+1"]}, "passivated": {"HSE06": ["+3", "+1"], "HISS": ["+3", "+1", "−1"], "TASK": ["+3", "+1", "−1"], "r²SCAN": ["+3", "+1"]}}, "charge_transition_levels_eV": {"bare": {"+3/+2, which are never the lowest together in HSE06": {"HSE06": 0.52, "HISS": 0.94, "TASK": 0.08, "r²SCAN": -0.06}, "+3/+1": {"HSE06": 0.47, "HISS": 0.91, "TASK": 0.0, "r²SCAN": -0.08}, "+2/+1, which are never the lowest together in HSE06": {"HSE06": 0.42, "HISS": 0.87, "TASK": -0.09, "r²SCAN": -0.09}, "+1/0": {"HSE06": 3.14, "HISS": 3.65, "TASK": 2.73, "r²SCAN": 2.47}, "0/−1": {"HSE06": 3.2, "HISS": 3.7, "TASK": 2.77, "r²SCAN": 2.63}}, "passivated": {"+3/+2, which are never the lowest together in HSE06": {"HSE06": 2.3, "HISS": 2.75, "TASK": 1.93, "r²SCAN": 1.64}, "+3/+1": {"HSE06": 1.01, "HISS": 1.38, "TASK": 0.47, "r²SCAN": 0.38}, "+2/+1, which are never the lowest together in HSE06": {"HSE06": -0.28, "HISS": 0.01, "TASK": -0.98, "r²SCAN": -0.89}, "+1/0, which are never the lowest together in HSE06": {"HSE06": 3.4, "HISS": 3.93, "TASK": 3.12, "r²SCAN": 2.77}, "+1/−1": {"HSE06": 3.3, "HISS": 3.85, "TASK": 2.95, "r²SCAN": 2.69}, "0/−1, which are never the lowest together in HSE06": {"HSE06": 3.2, "HISS": 3.76, "TASK": 2.78, "r²SCAN": 2.61}}}, "agreement_of_the_functionals": {"spread_of_the_binding_energy_at_mid-gap": "0.26 eV, or 6% of HSE06's binding energy", "all_give_the_reaction_with_the_elements_one_sign": true}, "bare_at_mid-gap_in_HSE06": [{"charge": "+1", "net_spin_moment_mu_B": 0, "atoms": [{"atom": "Ga189", "bonds_angstrom": {"N205": 1.934, "N168": 1.937, "N170": 1.937}, "bond_angles_degrees": [109.7, 109.8, 113.1], "iao_charge": 0.69, "iao_charge_in_the_clean_stack": 0.85}, {"atom": "Ga185", "bonds_angstrom": {"N201": 1.935, "N165": 1.937, "N174": 1.937}, "bond_angles_degrees": [109.7, 109.7, 113.0], "iao_charge": 0.69, "iao_charge_in_the_clean_stack": 0.85}, {"atom": "Ga181", "bonds_angstrom": {"N197": 1.934, "N169": 1.936, "N176": 1.936}, "bond_angles_degrees": [109.8, 109.8, 113.2], "iao_charge": 0.69, "iao_charge_in_the_clean_stack": 0.85}, {"atom": "Ga145", "bonds_angstrom": {"N141": 1.921, "N137": 1.921, "N133": 1.922}, "bond_angles_degrees": [111.5, 111.5, 111.5], "iao_charge": 0.71, "iao_charge_in_the_clean_stack": 0.85}], "distances_across_the_defect_angstrom": {"Ga185–Ga145": 3.21, "Ga189–Ga145": 3.22, "Ga189–Ga185": 3.22, "Ga185–Ga181": 3.22, "Ga181–Ga145": 3.22, "Ga189–Ga181": 3.22}, "largest_move_of_a_host_atom_angstrom": {"within 5 Å": 0.03, "beyond": 0.01}, "localised_orbitals": [{"eV": -0.18, "spin": "both", "filling": 1.0, "share_on_the_near_atoms": 0.71, "largest_shares": {"Ga185": 0.1, "Ga181": 0.1, "Ga189": 0.1, "Ga145": 0.09}}, {"eV": 3.6, "spin": "both", "filling": 0.0, "share_on_the_near_atoms": 0.49, "largest_shares": {"Ga181": 0.15, "Ga185": 0.08, "Ga189": 0.04, "Ga145": 0.04}}, {"eV": 3.69, "spin": "both", "filling": 0.0, "share_on_the_near_atoms": 0.69, "largest_shares": {"Ga145": 0.22, "Ga185": 0.08, "Ga189": 0.07, "N133": 0.05}}, {"eV": 3.74, "spin": "both", "filling": 0.0, "largest_shares": {"Ga189": 0.22, "Ga185": 0.14, "Ga181": 0.07, "N168": 0.06}}], "included_correction_for_periodic_images_eV": 0.1}], "passivated_in_HSE06": [{"charge": "+3", "net_spin_moment_mu_B": 0, "atoms": [{"atom": "H321", "bonds_angstrom": {"N133": 1.024}, "iao_charge": 0.28}, {"atom": "H322", "bonds_angstrom": {"Ga185": 1.95}, "iao_charge": -0.18}, {"atom": "Ga189", "bonds_angstrom": {"N205": 1.904, "N170": 1.913, "N168": 1.917}, "bond_angles_degrees": [112.6, 113.7, 115.0], "iao_charge": 0.81, "iao_charge_in_the_clean_stack": 0.85}, {"atom": "Ga185", "bonds_angstrom": {"N201": 1.904, "N174": 1.913, "N165": 1.917, "H322": 1.95}, "bond_angles_degrees": [99.0, 105.6, 109.6, 112.6, 113.7, 114.8], "iao_charge": 0.81, "iao_charge_in_the_clean_stack": 0.85}, {"atom": "Ga181", "bonds_angstrom": {"N197": 1.861, "N169": 1.902, "N176": 1.904}, "bond_angles_degrees": [116.9, 116.9, 117.6], "iao_charge": 0.83, "iao_charge_in_the_clean_stack": 0.85}, {"atom": "Ga145", "bonds_angstrom": {"N141": 1.867, "N137": 1.868, "N133": 1.922, "N97": 2.259}, "bond_angles_degrees": [93.9, 93.9, 103.5, 115.9, 115.9, 123.8], "iao_charge": 0.89, "iao_charge_in_the_clean_stack": 0.85}, {"atom": "Ga117", "bonds_angstrom": {"N105": 1.862, "N112": 1.863, "N97": 1.9}, "bond_angles_degrees": [118.7, 118.8, 120.9], "iao_charge": 0.91, "iao_charge_in_the_clean_stack": 0.85}, {"atom": "N133", "bonds_angstrom": {"H321": 1.024, "Ga145": 1.922, "Ga160": 1.992, "Ga153": 1.993}, "bond_angles_degrees": [86.0, 90.6, 90.6, 114.2, 122.8, 122.9], "iao_charge": -0.82, "iao_charge_in_the_clean_stack": -0.85}], "distances_across_the_defect_angstrom": {"Ga189–Ga185": 3.37, "Ga189–Ga181": 3.54, "Ga185–Ga181": 3.55, "Ga189–Ga145": 3.94, "Ga185–Ga145": 3.94, "Ga181–Ga145": 4.19}, "new_bonds_angstrom": {"N97–Ga145": 2.26, "N133–H321": 1.02, "Ga185–H322": 1.95}, "broken_bonds_angstrom": {"Ga117–N133": 2.73}, "largest_move_of_a_host_atom_angstrom": {"within 5 Å": 0.81, "beyond": 0.1}, "localised_orbitals": [{"eV": 3.07, "spin": "both", "filling": 0.0, "share_on_the_near_atoms": 0.55, "largest_shares": {"Ga181": 0.12, "H322": 0.1, "H321": 0.06, "N176": 0.04}}, {"eV": 3.34, "spin": "both", "filling": 0.0, "share_on_the_near_atoms": 0.65, "largest_shares": {"H322": 0.15, "Ga189": 0.13, "Ga185": 0.07, "N165": 0.04}}, {"eV": 3.44, "spin": "both", "filling": 0.0, "share_on_the_near_atoms": 0.45, "largest_shares": {"H322": 0.09, "Ga185": 0.07, "Ga181": 0.04, "Ga189": 0.04}}], "included_correction_for_periodic_images_eV": 0.68}, {"charge": "+2", "net_spin_moment_mu_B": 1, "atoms": [{"atom": "H321", "bonds_angstrom": {"N169": 1.007}, "iao_charge": 0.25}, {"atom": "H322", "bonds_angstrom": {"Ga185": 1.774, "Ga189": 1.791}, "bond_angles_degrees": [141.2], "iao_charge": -0.14}, {"atom": "Ga189", "bonds_angstrom": {"H322": 1.791, "N205": 1.907, "N170": 1.912, "N168": 1.933}, "bond_angles_degrees": [95.9, 97.7, 111.5, 115.1, 115.1, 119.7], "iao_charge": 0.79, "iao_charge_in_the_clean_stack": 0.85}, {"atom": "Ga185", "bonds_angstrom": {"H322": 1.774, "N201": 1.907, "N174": 1.913, "N165": 1.939}, "bond_angles_degrees": [96.3, 98.2, 111.2, 115.0, 115.5, 119.0], "iao_charge": 0.79, "iao_charge_in_the_clean_stack": 0.85}, {"atom": "Ga181", "bonds_angstrom": {"N176": 1.922, "N169": 1.943, "N197": 1.947}, "bond_angles_degrees": [101.5, 111.2, 118.2], "iao_charge": 0.68, "iao_charge_in_the_clean_stack": 0.85}, {"atom": "Ga145", "bonds_angstrom": {"N133": 1.911, "N137": 1.922, "N141": 1.923}, "bond_angles_degrees": [109.4, 112.0, 115.2], "iao_charge": 0.73, "iao_charge_in_the_clean_stack": 0.85}, {"atom": "Ga153", "bonds_angstrom": {"N133": 1.874, "N142": 1.874, "N129": 1.884}, "bond_angles_degrees": [118.7, 120.4, 120.6], "iao_charge": 0.86, "iao_charge_in_the_clean_stack": 0.85}, {"atom": "N169", "bonds_angstrom": {"H321": 1.007, "Al177": 1.911, "Ga181": 1.943, "Ga190": 1.97}, "bond_angles_degrees": [99.7, 101.2, 108.6, 110.8, 116.7, 117.5], "iao_charge": -0.83, "iao_charge_in_the_clean_stack": -0.91}], "distances_across_the_defect_angstrom": {"Ga181–Ga145": 3.21, "Ga189–Ga185": 3.36, "Ga189–Ga181": 3.38, "Ga185–Ga181": 3.43, "Ga189–Ga145": 3.45, "Ga185–Ga145": 3.46}, "new_bonds_angstrom": {"N169–H321": 1.01, "Ga185–H322": 1.77, "Ga189–H322": 1.79}, "broken_bonds_angstrom": {"Ga153–N169": 2.96}, "largest_move_of_a_host_atom_angstrom": {"within 5 Å": 0.79, "beyond": 0.08}, "hirshfeld_spins": {"Ga145": 0.2, "N133": 0.07, "H322": 0.07}, "hyperfine_couplings_MHz": [{"atom": "Ga181", "isotope": "Ga-69", "isotropic": 1041.1, "principal_values": [978.5, 981.4, 1163.4]}, {"atom": "Ga145", "isotope": "Ga-69", "isotropic": 609.8, "principal_values": [561.7, 562.7, 705.1]}, {"atom": "H322", "isotope": "H-1", "isotropic": 125.7, "principal_values": [117.0, 120.8, 139.2]}, {"atom": "Ga185", "isotope": "Ga-69", "isotropic": 70.4, "principal_values": [61.2, 61.6, 88.5]}], "localised_orbitals": [{"eV": 1.11, "spin": "up", "filling": 1.0, "share_on_the_near_atoms": 0.77, "largest_shares": {"Ga181": 0.2, "Ga145": 0.16, "H322": 0.15, "N133": 0.07}}, {"eV": 2.65, "spin": "down", "filling": 0.0, "share_on_the_near_atoms": 0.72, "largest_shares": {"Ga181": 0.19, "Ga145": 0.17, "H322": 0.14, "N133": 0.06}}, {"eV": 3.36, "spin": "up", "filling": 0.0, "share_on_the_near_atoms": 0.48, "largest_shares": {"Ga145": 0.1, "Ga181": 0.1, "H322": 0.1, "N137": 0.04}}, {"eV": 3.47, "spin": "up", "filling": 0.0, "share_on_the_near_atoms": 0.65, "largest_shares": {"H322": 0.16, "Ga185": 0.11, "Ga189": 0.1, "Ga181": 0.06}}], "included_correction_for_periodic_images_eV": 0.33}, {"charge": "+1", "net_spin_moment_mu_B": 0, "atoms": [{"atom": "H321", "bonds_angstrom": {"Ga181": 1.705, "Ga145": 1.731}, "bond_angles_degrees": [150.3], "iao_charge": -0.18}, {"atom": "H322", "bonds_angstrom": {"Ga185": 1.704, "Ga189": 1.714}, "bond_angles_degrees": [157.0], "iao_charge": -0.18}, {"atom": "Ga189", "bonds_angstrom": {"H322": 1.714, "N170": 1.914, "N205": 1.914, "N168": 1.94}, "bond_angles_degrees": [92.8, 93.7, 110.9, 114.8, 116.1, 126.7], "iao_charge": 0.8, "iao_charge_in_the_clean_stack": 0.85}, {"atom": "Ga185", "bonds_angstrom": {"H322": 1.704, "N201": 1.915, "N174": 1.916, "N165": 1.939}, "bond_angles_degrees": [93.2, 93.6, 110.9, 114.7, 116.3, 126.2], "iao_charge": 0.8, "iao_charge_in_the_clean_stack": 0.85}, {"atom": "Ga181", "bonds_angstrom": {"H321": 1.705, "N169": 1.914, "N176": 1.917, "N197": 1.941}, "bond_angles_degrees": [95.6, 96.6, 111.1, 111.4, 118.3, 123.0], "iao_charge": 0.79, "iao_charge_in_the_clean_stack": 0.85}, {"atom": "Ga145", "bonds_angstrom": {"H321": 1.731, "N133": 1.905, "N141": 1.915, "N137": 1.917}, "bond_angles_degrees": [86.5, 110.1, 111.9, 113.4, 116.5, 116.6], "iao_charge": 0.81, "iao_charge_in_the_clean_stack": 0.85}], "distances_across_the_defect_angstrom": {"Ga181–Ga145": 3.32, "Ga189–Ga185": 3.35, "Ga189–Ga181": 3.5, "Ga185–Ga181": 3.52, "Ga189–Ga145": 3.54, "Ga185–Ga145": 3.55}, "new_bonds_angstrom": {"Ga145–H321": 1.73, "Ga181–H321": 1.7, "Ga185–H322": 1.7, "Ga189–H322": 1.71}, "largest_move_of_a_host_atom_angstrom": {"within 5 Å": 0.22, "beyond": 0.04}, "localised_orbitals": [{"eV": 3.89, "spin": "both", "filling": 0.0, "share_on_the_near_atoms": 0.69, "largest_shares": {"H322": 0.11, "Ga185": 0.11, "Ga189": 0.1, "H321": 0.09}}, {"eV": 3.98, "spin": "both", "filling": 0.0, "share_on_the_near_atoms": 0.49, "largest_shares": {"H321": 0.08, "Ga181": 0.07, "Ga145": 0.06, "H322": 0.05}}], "included_correction_for_periodic_images_eV": 0.09, "near_atoms_angstrom": {"H321": [0.62, 0.5, -0.47], "H322": [-0.68, -0.29, 0.57], "Ga185": [-0.08, -1.87, 0.78], "Ga145": [0.12, 0.18, -2.1], "Ga189": [-1.75, 1.03, 0.78], "Ga181": [1.75, 1.13, 0.63], "N165": [1.59, -2.57, 0.07], "N137": [0.03, -1.69, -2.51], "N141": [-1.54, 1.04, -2.52], "N197": [1.54, 1.0, 2.56], "N174": [-1.66, -2.68, 0.06], "N201": [0.0, -1.72, 2.69], "N168": [-1.52, 2.82, 0.07], "N170": [-3.23, 0.06, 0.06], "Al209": [-0.01, 0.1, 3.23], "N169": [3.24, 0.09, 0.03], "N205": [-1.58, 1.03, 2.69], "N133": [1.7, 1.1, -2.64], "N176": [1.61, 2.95, 0.03], "Al178": [-3.2, -1.74, 0.67], "Ga153": [3.24, 0.13, -1.94], "Ga160": [1.64, 2.91, -1.94]}}, {"charge": "0", "net_spin_moment_mu_B": 1, "atoms": [{"atom": "H321", "bonds_angstrom": {"Ga145": 1.646, "Ga181": 1.751}, "bond_angles_degrees": [148.0], "iao_charge": -0.14}, {"atom": "H322", "bonds_angstrom": {"Ga185": 1.651, "Ga189": 1.699}, "bond_angles_degrees": [158.8], "iao_charge": -0.15}, {"atom": "Ga189", "bonds_angstrom": {"H322": 1.699, "N205": 1.936, "N168": 1.963, "N170": 1.986}, "bond_angles_degrees": [87.3, 99.6, 110.0, 110.8, 112.3, 133.6], "iao_charge": 0.68, "iao_charge_in_the_clean_stack": 0.85}, {"atom": "Ga185", "bonds_angstrom": {"H322": 1.651, "N174": 1.931, "N165": 1.948, "N201": 1.951}, "bond_angles_degrees": [92.7, 95.0, 108.8, 114.4, 115.5, 128.9], "iao_charge": 0.74, "iao_charge_in_the_clean_stack": 0.85}, {"atom": "Ga181", "bonds_angstrom": {"H321": 1.751, "N176": 1.942, "N197": 1.972, "N169": 1.991}, "bond_angles_degrees": [86.9, 106.0, 106.4, 112.0, 112.5, 129.8], "iao_charge": 0.65, "iao_charge_in_the_clean_stack": 0.85}, {"atom": "Ga145", "bonds_angstrom": {"H321": 1.646, "N137": 1.93, "N133": 1.936, "N141": 1.942}, "bond_angles_degrees": [88.4, 110.2, 110.2, 111.8, 116.9, 118.2], "iao_charge": 0.73, "iao_charge_in_the_clean_stack": 0.85}], "distances_across_the_defect_angstrom": {"Ga189–Ga181": 3.2, "Ga181–Ga145": 3.27, "Ga189–Ga185": 3.29, "Ga185–Ga145": 3.39, "Ga185–Ga181": 3.43, "Ga189–Ga145": 3.47}, "new_bonds_angstrom": {"Ga145–H321": 1.65, "Ga181–H321": 1.75, "Ga185–H322": 1.65, "Ga189–H322": 1.7}, "largest_move_of_a_host_atom_angstrom": {"within 5 Å": 0.18, "beyond": 0.04}, "hirshfeld_spins": {"Ga181": 0.18, "Ga189": 0.14, "Ga185": 0.08, "Ga145": 0.08}, "hyperfine_couplings_MHz": [{"atom": "Ga181", "isotope": "Ga-69", "isotropic": 1051.0, "principal_values": [1004.2, 1008.1, 1140.7]}, {"atom": "Ga189", "isotope": "Ga-69", "isotropic": 660.9, "principal_values": [625.3, 628.1, 729.3]}, {"atom": "Ga185", "isotope": "Ga-69", "isotropic": 444.3, "principal_values": [421.5, 422.4, 489.0]}, {"atom": "Ga145", "isotope": "Ga-69", "isotropic": 394.7, "principal_values": [372.7, 374.2, 437.3]}], "localised_orbitals": [{"eV": -0.01, "spin": "down", "filling": 1.0, "share_on_the_near_atoms": 0.56, "largest_shares": {"H322": 0.1, "H321": 0.1, "N133": 0.07, "N170": 0.04}}, {"eV": 2.81, "spin": "up", "filling": 1.0, "share_on_the_near_atoms": 0.79, "largest_shares": {"Ga181": 0.14, "Ga189": 0.11, "H321": 0.11, "H322": 0.1}}, {"eV": 4.17, "spin": "down", "filling": 0.0, "share_on_the_near_atoms": 0.51, "largest_shares": {"Ga189": 0.08, "Ga181": 0.07, "H321": 0.07, "H322": 0.06}}, {"eV": 4.21, "spin": "up", "filling": 0.0, "share_on_the_near_atoms": 0.62, "largest_shares": {"H321": 0.09, "H322": 0.08, "Ga181": 0.07, "Ga185": 0.07}}, {"eV": 4.35, "spin": "down", "filling": 0.0, "share_on_the_near_atoms": 0.35, "largest_shares": {"H321": 0.04, "H322": 0.04, "Ga181": 0.04, "Ga185": 0.03}}], "included_correction_for_periodic_images_eV": 0.0}, {"charge": "−1", "net_spin_moment_mu_B": 0, "atoms": [{"atom": "H321", "bonds_angstrom": {"Ga185": 1.645, "Ga189": 1.671}, "bond_angles_degrees": [167.7], "iao_charge": -0.17}, {"atom": "H322", "bonds_angstrom": {"Ga181": 1.644, "Ga189": 1.664}, "bond_angles_degrees": [167.0], "iao_charge": -0.17}, {"atom": "Ga189", "bonds_angstrom": {"H322": 1.664, "H321": 1.671, "N205": 1.949, "N170": 1.982, "N168": 1.985}, "iao_charge": 0.71, "iao_charge_in_the_clean_stack": 0.85}, {"atom": "Ga185", "bonds_angstrom": {"H321": 1.645, "N165": 1.985, "N174": 1.987, "N201": 2.023}, "bond_angles_degrees": [85.1, 88.5, 104.9, 106.9, 111.5, 153.7], "iao_charge": 0.63, "iao_charge_in_the_clean_stack": 0.85}, {"atom": "Ga181", "bonds_angstrom": {"H322": 1.644, "N169": 1.982, "N176": 1.988, "N197": 2.027}, "bond_angles_degrees": [84.9, 88.3, 104.7, 106.6, 111.3, 154.5], "iao_charge": 0.62, "iao_charge_in_the_clean_stack": 0.85}, {"atom": "Ga145", "bonds_angstrom": {"N137": 1.996, "N133": 1.997, "N141": 2.061}, "bond_angles_degrees": [102.2, 102.3, 109.7], "iao_charge": 0.51, "iao_charge_in_the_clean_stack": 0.85}], "distances_across_the_defect_angstrom": {"Ga181–Ga145": 2.86, "Ga185–Ga145": 2.88, "Ga185–Ga181": 3.14, "Ga189–Ga181": 3.29, "Ga189–Ga185": 3.3, "Ga189–Ga145": 3.36}, "new_bonds_angstrom": {"Ga181–H322": 1.64, "Ga185–H321": 1.65, "Ga189–H321": 1.67, "Ga189–H322": 1.66}, "largest_move_of_a_host_atom_angstrom": {"within 5 Å": 0.27, "beyond": 0.05}, "localised_orbitals": [{"eV": 0.75, "spin": "both", "filling": 1.0, "share_on_the_near_atoms": 0.8, "largest_shares": {"H321": 0.16, "H322": 0.16, "N174": 0.08, "N176": 0.08}}, {"eV": 2.12, "spin": "both", "filling": 1.0, "share_on_the_near_atoms": 0.75, "largest_shares": {"Ga145": 0.21, "Ga181": 0.08, "Ga185": 0.07, "H321": 0.07}}, {"eV": 4.75, "spin": "both", "filling": 0.0, "share_on_the_near_atoms": 0.48, "largest_shares": {"Ga145": 0.09, "Ga181": 0.06, "Ga185": 0.06, "H321": 0.04}}], "included_correction_for_periodic_images_eV": 0.09}], "hydrogen's_vibrations_in_r²SCAN": {"charge": "+1", "harmonic_modes_of_its_H_with_all_other_atoms_held_per_cm": [593, 725, 832, 1308, 1552, 1618], "their_zero_point_energy_eV": {"H": 0.411, "D": 0.291}}, "higher_forms_with_the_passivant": {"charge +3": {"r²SCAN": [{"eV_higher": 0.1, "net_spin_moment_mu_B": 0, "new_bonds_angstrom": {"Ga185–H322": 1.85, "N201–H321": 1.02, "Ga222–H321": 1.9}, "broken_bonds_angstrom": {"N201–Ga222": 2.8}}, {"eV_higher": 0.29, "net_spin_moment_mu_B": 0, "new_bonds_angstrom": {"N169–H321": 1.03, "Ga181–H322": 1.93, "Ga189–H322": 1.94}, "broken_bonds_angstrom": {"N169–Ga190": 2.54}}, {"eV_higher": 1.43, "net_spin_moment_mu_B": 0, "new_bonds_angstrom": {"N197–H322": 1.02, "N201–H321": 1.02, "Ga213–H321": 1.92, "Ga217–H322": 1.91}, "broken_bonds_angstrom": {"N197–Ga217": 2.82, "N201–Ga213": 2.81}}, {"eV_higher": 1.93, "net_spin_moment_mu_B": 0, "new_bonds_angstrom": {"N133–H322": 1.03, "N141–H321": 1.03, "Ga152–H321": 1.93, "Ga153–H322": 1.93, "Ga154–H321": 1.92, "Ga160–H322": 1.93}}]}, "charge +2": {"r²SCAN": [{"eV_higher": 0.19, "net_spin_moment_mu_B": 1, "new_bonds_angstrom": {"N133–H321": 1.09, "Ga185–H322": 1.77, "Ga189–H322": 1.79}, "broken_bonds_angstrom": {"Ga117–N133": 2.38}}, {"eV_higher": 0.28, "net_spin_moment_mu_B": 1, "new_bonds_angstrom": {"N137–H321": 1.02, "N141–H322": 1.02, "Ga145–Ga181": 2.41, "Ga145–Ga189": 2.67}, "broken_bonds_angstrom": {"N137–Ga145": 2.9, "N141–Ga145": 2.9}}, {"eV_higher": 0.38, "net_spin_moment_mu_B": 1, "new_bonds_angstrom": {"Ga145–Ga181": 2.58, "N168–H322": 1.01, "Ga185–Ga189": 2.53, "N197–H321": 1.01}, "broken_bonds_angstrom": {"N168–Ga189": 2.96, "Ga181–N197": 2.98}}, {"eV_higher": 0.75, "net_spin_moment_mu_B": 1, "new_bonds_angstrom": {"N137–H322": 1.01, "Ga145–Ga181": 2.7, "Ga145–H322": 1.93, "N165–H321": 1.01, "Ga185–Ga189": 2.59}, "broken_bonds_angstrom": {"N137–Ga145": 2.84, "N165–Ga185": 2.98}}, {"eV_higher": 0.91, "net_spin_moment_mu_B": 1, "new_bonds_angstrom": {"N165–H322": 1.04, "N168–H321": 1.02, "Ga185–Ga189": 2.45}, "broken_bonds_angstrom": {"N168–Ga189": 2.95}}]}, "charge +1": {"r²SCAN": [{"eV_higher": 1.26, "net_spin_moment_mu_B": 0, "new_bonds_angstrom": {"Ga145–Ga185": 2.41, "Ga181–H321": 1.69, "Ga189–H321": 1.7, "N201–H322": 1.02}, "broken_bonds_angstrom": {"Ga185–N201": 3.01}}, {"eV_higher": 2.12, "net_spin_moment_mu_B": 0, "new_bonds_angstrom": {"Ga145–Ga185": 2.68, "Ga153–H321": 1.94, "N169–H321": 1.01, "Ga181–H322": 1.63, "Ga189–H322": 1.7}, "broken_bonds_angstrom": {"Ga153–N169": 2.87}}, {"eV_higher": 2.32, "net_spin_moment_mu_B": 0, "new_bonds_angstrom": {"Ga145–Ga181": 2.43, "N168–H322": 1.01, "Ga185–Ga189": 2.39, "N197–H321": 1.01}, "broken_bonds_angstrom": {"N168–Ga189": 3.04, "Ga181–N197": 3.0}}, {"eV_higher": 2.42, "net_spin_moment_mu_B": 0, "new_bonds_angstrom": {"N137–H321": 1.02, "N141–H322": 1.02, "Ga145–Ga181": 2.38, "Ga145–Ga185": 2.46, "Ga145–Ga189": 2.69}, "broken_bonds_angstrom": {"N137–Ga145": 2.94, "N141–Ga145": 2.92}}, {"eV_higher": 2.73, "net_spin_moment_mu_B": 0, "new_bonds_angstrom": {"N137–H322": 1.01, "Ga145–Ga181": 2.52, "N165–H321": 1.01, "Ga185–Ga189": 2.43}, "broken_bonds_angstrom": {"N137–Ga145": 2.88, "N165–Ga185": 3.04}}, {"eV_higher": 3.01, "net_spin_moment_mu_B": 0, "new_bonds_angstrom": {"N165–H322": 1.02, "N168–H321": 1.03, "Ga185–Ga189": 2.28, "Ga185–H322": 1.93, "Ga189–H321": 1.9}, "broken_bonds_angstrom": {"N165–Ga185": 2.92, "N168–Ga189": 2.75}}]}, "charge 0": {"r²SCAN": [{"eV_higher": 1.18, "net_spin_moment_mu_B": 1, "new_bonds_angstrom": {"Ga145–Ga189": 2.44, "Ga181–H322": 1.82, "Ga189–H322": 1.64, "N205–H321": 1.01}, "broken_bonds_angstrom": {"Ga189–N205": 3.01}}]}, "charge −1": {"r²SCAN": [{"eV_higher": 0.04, "net_spin_moment_mu_B": 0, "new_bonds_angstrom": {"Ga145–H321": 1.6, "Ga181–H322": 1.58, "Ga185–Ga189": 2.68, "Ga189–H322": 1.69}}]}}, "charges_tried_and_not_held_with_the_passivant": {"HSE06": {"−2": "an electron lay in the stack's own empty states, wholly or in part"}, "r²SCAN": {"−2": "an electron lay in the stack's own empty states, wholly or in part"}}, "run_times": ["r²SCAN relaxation in our DFT code, 33 runs (319 to 321 atoms): 90 to 463 s each on 16 vCPUs (AMD EPYC, Intel Xeon).", "search of the defect's forms with the learned potential PET-MAD, 6 runs (319 to 321 atoms): 202 to 612 s each on 16 vCPUs (AMD EPYC, Intel Xeon).", "r²SCAN single point with a search for lower states in our DFT code, 9 runs (319 to 321 atoms): 112 to 233 s each on 32 vCPUs (AMD EPYC, Intel Xeon).", "r²SCAN rough single points on the proposed forms in our DFT code, 16 runs (319 to 321 atoms): 75 to 400 s each on 16 vCPUs (AMD EPYC, Intel Xeon).", "r²SCAN relaxation in our DFT code, 17 runs (319 to 321 atoms): 126 to 360 s each on 32 vCPUs (AMD EPYC, Intel Xeon).", "relaxations with a learned potential, and not DFT, 27 runs (319 to 321 atoms): 6 to 22 s each on one shared H100.", "HSE06 relaxation in our DFT code, 6 runs (319 to 320 atoms): 226 to 597 s each on 32 vCPUs (AMD EPYC, Intel Xeon).", "HSE06 single point with a search for lower states in our DFT code, 9 runs (319 to 321 atoms): 47 to 61 s each on one H200.", "HSE06 relaxation in our DFT code, 7 runs (319 to 321 atoms): 16 to 36 s each on one H200.", "HISS single point with a search for lower states in our DFT code, 6 runs (319 to 320 atoms): 61 to 87 s each on one H200.", "TASK single point with a search for lower states in our DFT code, 6 runs (319 to 320 atoms): 136 to 503 s each on 32 vCPUs (AMD EPYC, Intel Xeon).", "r²SCAN relaxation in our DFT code, 57 runs (320 to 321 atoms): 11 to 40 s each on one H100.", "r²SCAN single point with a search for lower states in our DFT code, 6 runs (321 atoms): 14 to 21 s each on one H100.", "HSE06 relaxation in our DFT code, 9 runs (321 atoms): 17 to 56 s each on one H100.", "HSE06 single point with a search for lower states in our DFT code, 5 runs (321 atoms): 52 to 128 s each on one H100.", "HISS single point with a search for lower states in our DFT code, 5 runs (321 atoms): 66 to 146 s each on one H100.", "TASK single point with a search for lower states in our DFT code, 5 runs (321 atoms): 15 to 28 s each on one H100.", "r²SCAN displacements of hydrogen in our DFT code (321 atoms): 1,157 s on 16 vCPUs (AMD EPYC 9755)."]}